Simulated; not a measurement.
{"formula": "Bi2MgHfO6", "space_group": "R3", "property": "second-order optical susceptibility", "method": {"name": "r²SCAN perturbation theory to third order, for the electrons at low frequency with the ions held", "program": "The DFT code, with our own scripts for the figures over directions", "known_error": "In our tests on 17 crystals with gaps over 1.5 eV in r²SCAN, a main entry was typically 15% from the one measured with infrared light and at worst 3 times it, in NaNO₂, and small entries were far rougher."}, "notes": ["The response has local fields but no excitons, and keeps r²SCAN's own gap, which is about 4.1 eV on its k-mesh, though a mesh can miss the band edges.", "d is half of χ⁽²⁾, in Voigt's notation with x along a and z along c. Symmetry, and Kleinman's at low frequency, gives the entries that aren't listed, and all change sign in the inverted crystal.", "A powder's d is Kurtz and Perry's root mean square over orientations, which ignores phase matching. The largest d is a size, without its sign.", "Where a cation has a lone pair, as Pb, Bi and Sn can, r²SCAN can greatly overstate the polar distortion, as it did in PbTiO₃ and Sn₂P₂S₆.", "The tests that give the known error had no compound of Bi.", "The values leave out spin–orbit coupling.", "The remaining notes are on the crystal's structure and ground state.", "With spin–orbit coupling a gap in r²SCAN is usually too narrow, so it needn't be nearer the real one than the gap without."], "values": {"powder_d_pm_per_V": 8.71, "largest_d_with_pump_and_harmonic_polarised_alike_pm_per_V": 12.0, "light_polarised_for_that_d": "at θ = 57° from z and φ = −23° from x", "d_pm_per_V": {"d31": -7.78, "d22": -3.91, "d33": -3.66, "d11": -1.39}, "refractive_indices_for_light_polarised": {"across c": 2.291, "along c": 2.235}, "miller_ratio_pm_per_V": 0.121}, "structure": {"cell": {"a": 5.723, "c": 14.336}, "sites": [["Bi", "3a", 0, 0, 0], ["Bi", "3a", 0, 0, 0.4974], ["Mg", "3a", 0, 0, 0.7142], ["Hf", "3a", 0, 0, 0.2148], ["O", "9b", 0.0991, 0.3613, 0.7781], ["O", "9b", 0.1048, 0.7502, 0.2783]], "relaxed_in": "r²SCAN", "starting_structure": "a guess, made by putting other elements into a known structure and scaling its cell"}, "ground_state": {"method": "r²SCAN", "program": "dft", "energy_above_hull_meV_per_atom": 39, "magnetic_order": "none"}, "notes_on_the_results": {"notes": ["Miller's ratio is the powder's d over the cube of the mean linear susceptibility. The run bounds its own numerical error at 0.02 pm/V in an entry of d.", "The remaining notes are on the crystal's structure and ground state.", "Without spin–orbit coupling, a wide gap in r²SCAN of an oxide of Bi is typically within about 10% of the measured edge of absorption."]}, "run_times": {"this_property": ["r²SCAN DFPT Raman tensors and χ⁽²⁾ with their ground state (10 atoms, 3×3×3 k-mesh, 4×4×4 k-mesh for the density and further k-points of its own for the field's response): 87 s on 16 vCPUs (Intel Xeon)."]}}